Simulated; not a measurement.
{"formula": "MgAg3Zn8", "space_group": "P3m1", "property": "optical response and colour of a metal", "method": {"name": "r²SCAN", "program": "dft", "known_error": "In our tests on 21 metals, its reflectance near 633 nm missed the measured one by 4 percentage points in the median, but by 19 to 28 in copper, TiN and AuAl₂, and in an earlier test by 38 in VN."}, "notes": ["The spectrum is that of independent particles, without local fields or spin–orbit coupling. The free electrons' damping isn't calculated, but taken as 0.1 eV. The transitions between bands are smeared by 0.1 eV, and their lifetimes, which would smooth peaks and dips, are left out.", "A reflectance is a flat surface's at normal incidence, and the colour is that of its mirror reflection in daylight. They and ε are means over polarisations. The film is free-standing and has that mean ε, and the sunlight is AM1.5G. The sphere is far smaller than the wavelength, and a value for a range is a mean over photon energy.", "r²SCAN puts the filled d bands of Ag too high, so any transitions from them begin too low, in a true metal by some tenths of an eV.", "The lowest plasmon is taken as the first energy at which ε₁ rises through zero with an ε₂ under 2, or under 5 if that zero is sharp. The strongest peak of energy loss can lie far higher. Over 8 eV ε₁ often grazes zero, so the plasmon can be many eV wide, and another zero could have counted. Its energy hasn't been tested against measurement."], "structure": {"cell": {"a": 5.046, "c": 8.285}, "sites": [["Mg", "1a", 0, 0, 0], ["Ag", "1a", 0, 0, 0.3718], ["Ag", "1b", "1/3", "2/3", 0.4995], ["Ag", "1b", "1/3", "2/3", 0.882], ["Zn", "1c", "2/3", "1/3", 0.4406], ["Zn", "1c", "2/3", "1/3", 0.9392], ["Zn", "3d", 0.497, 0.503, 0.1923], ["Zn", "3d", 0.8366, 0.1634, 0.6884]], "relaxed_in": "r²SCAN", "starting_structure": "a calculated one from the Alexandria database"}, "values": {"unscreened_plasma_energy_of_free_electrons_eV": 5.74, "least_unscreened_plasma_energy_over_polarisations_eV": 5.14, "polarisation_of_plasmon_and_onset": "along c", "lowest_plasmon_eV": 10.78, "interband_onset_eV": null, "reflectance_percent": {"450 nm": 74, "550 nm": 71, "633 nm": 68, "650 nm": 68}, "permittivity_at_633_nm": {"ε1": -10, "ε2": 33}, "interband_ε2": {"0.5 eV": 60, "0.75 eV": 46, "1 eV": 46, "1.25 eV": 39, "1.5 eV": 42, "2 eV": 32, "3 eV": 13, "5 eV": 3.2}, "plasmonic_quality_−ε1/ε2_at_633_nm": 0.31, "colour_CIELAB": {"L*": 87, "a*": -2, "b*": -3, "C*": 3}, "sunlight_absorbed_by_an_opaque_piece_percent": 29, "daylight_through_a_10_nm_film_percent": 11, "width_of_hyperbolic_range_eV": 0.0, "absorption_of_a_small_sphere_in_water_um2_per_um3": {"400 to 700 nm": 8.9, "700 to 1350 nm": 3.2}, "mean_interband_ε2_from_800_to_2500_nm": 44}, "ground_state": {"method": "r²SCAN", "program": "dft", "energy_above_hull_meV_per_atom": 3, "magnetic_order": "none"}, "notes_on_the_results": {"notes": ["The free electrons' plasma energy is 5.74 eV (5.1 across c and 6.8 along c). The plasmon is given for light polarised along c, where the crystal conducts best. With the transitions between bands, the lowest plasmon lies at 10.78 eV, where that polarisation's ε₁ rises through zero and ε₂, with the free electrons' part, is 1.3.", "For light polarised along c, the ε₂ of the transitions between bands is already over 1 at 0.3 eV, the lowest energy that is looked at, so no onset is given. A clear window, in which it stays under 1 just above the plasmon, is looked for only where the plasmon lies under 5 eV.", "At 633 nm, depending on the polarisation, it reflects 66% across c and 71% along c, a contrast of 5 points.", "The absorption of a small sphere of it in water has no strong, clear peak between 0.5 and 5 eV, but rises to 138 μm² per μm³ by 5 eV. The sphere's plasmon needs ε₁ near −3.5 and a small ε₂.", "From 1.17 eV to 1.54 eV, ε₁ is negative for one polarisation and positive for another. But to count as hyperbolic it has to be larger in size than ε₂ in both, and no such range is 0.05 eV wide. Within that stretch it comes nearest at 1.44 eV, where ε is 4.3 + 44i across c and −19 + 36i along c."]}, "run_times": {"this_property": ["r²SCAN single point with independent-particle optics (12 atoms, 450 k-points, 139 bands, k·p interpolation between the k-points): 2.0 min on 4 vCPUs (AMD EPYC)."]}}